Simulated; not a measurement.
{"series": "Gases splitting across B–C in amorphous SiBCN with 8% H", "what_changes": "the gas", "about": "These values are gathered from the members' own records, and the series may have further members that aren't given here. A pair of members is compared in the methods that have both. The methods disagree on it if two put it in opposite orders, each by more than any stated margin, and it's otherwise too close to tell if one is within that margin. Signs are counted likewise. A percentage is null where the mean size is within the margin. Agreement between methods doesn't show that they're right.", "quantities": [{"quantity": "the lowest top over the free gas, in eV", "methods_and_checks": ["Plane-wave PAW DFT in VASP 6.6.1, at Γ, in periodic amorphous cells with no surface, which a learned potential quenched or annealed and DFT relaxed. The learned potential PET-MAD searched the bonds, and r²SCAN+rVV10 repeated a few. The other methods are single points at its structures. A molecule H–Y splits across a bond M–X, to give M–Y and X–H. It reacts, with no second one to help it, and energies have no zero-point term. A top is a path's highest saddle, and its barrier counts from the lowest minimum found before it, inside the film. A lowest value is among the few bonds that DFT repeated, and a typical one is a mean over about three near the potential's median. Energies over the free gas include the strain of making room in a cell of fixed volume, which a surface would spare, and which can outweigh the bonds' own energies in a dense film or for a large molecule. At a metal, Y usually ends among several cations, of which M is only one and needn't be the nearest, so a film's different bonds can give much the same products. In a silicate X may have no second Si, so that the reaction there cuts no bridge between two Si. These reactions missed our thin check against measurements: the lowest energies of reaction were about 1.1 eV (530%) too low, the measured ones lay between our lowest and typical ones, and one of three orders was wrong. In small molecules all four functionals put such tops about 0.2 eV (15%) under CCSD(T)'s, so their agreement doesn't bound the error. A typical value is also unsure by about 0.2 eV (11 to 27%), from the choice of bonds. In films with a metal, a harder search moved values by up to 0.4 eV (about half their size), and a large molecule's typical ones by far more."], "members": [{"member": "H₂", "r²SCAN+rVV10": 0.45, "r²SCAN": 0.55, "rev-vdW-DF2": 0.54, "PBE0-D3(BJ)": 0.3}, {"member": "NH₃", "r²SCAN+rVV10": -0.25, "r²SCAN": 0.01, "rev-vdW-DF2": 0.04, "PBE0-D3(BJ)": -0.44}, {"member": "H₂O", "note": "Of the 6 bonds studied, the molecule splits at another bond first at 2.", "r²SCAN+rVV10": -0.11, "r²SCAN": 0.13, "rev-vdW-DF2": -0.04, "PBE0-D3(BJ)": -0.09}, {"member": "CH₃OH", "note": "Of the 7 bonds studied, the molecule splits at another bond first at 2. By the potential, the molecule splits at another bond first at 4 of 24 random bonds, so it may have easier ways to react.", "r²SCAN+rVV10": 0.82, "r²SCAN": 1.27, "rev-vdW-DF2": 0.89, "PBE0-D3(BJ)": 0.75}, {"member": "HF", "note": "Of the 6 bonds studied, the molecule splits at another bond first at 3. By the potential, the molecule splits at another bond first at 9 of 24 random bonds, so it may have easier ways to react.", "r²SCAN+rVV10": 0.05, "r²SCAN": 0.22, "rev-vdW-DF2": 0.12, "PBE0-D3(BJ)": 0.22}, {"member": "HBr", "note": "Of the 6 bonds studied, the molecule splits at another bond first at 4.", "r²SCAN+rVV10": 1.38, "r²SCAN": 1.76, "rev-vdW-DF2": 1.38, "PBE0-D3(BJ)": 1.26}], "agreement": {"margin": 0.1, "all methods": {"on_each_member's_sign": {"agree": 3, "disagree": 1, "too_close_to_tell": 2}, "on_each_pair's_order": {"agree": 11, "disagree": 0, "too_close_to_tell": 4}}, "r²SCAN against r²SCAN+rVV10": {"on_each_member's_sign": {"agree": 3, "disagree": 1, "too_close_to_tell": 2}, "on_each_pair's_order": {"agree": 14, "disagree": 0, "too_close_to_tell": 1}, "mean_difference": 0.267, "mean_absolute_difference_as_percent_of_the_mean_size": 52.3, "mean_absolute_difference_in_changes_between_members_as_percent_of_their_mean_size": 21.2}, "rev-vdW-DF2 against r²SCAN+rVV10": {"on_each_member's_sign": {"agree": 3, "disagree": 0, "too_close_to_tell": 3}, "on_each_pair's_order": {"agree": 13, "disagree": 0, "too_close_to_tell": 2}, "mean_difference": 0.0983, "mean_absolute_difference_as_percent_of_the_mean_size": 19.3, "mean_absolute_difference_in_changes_between_members_as_percent_of_their_mean_size": 13.3}, "PBE0-D3(BJ) against r²SCAN+rVV10": {"on_each_member's_sign": {"agree": 4, "disagree": 0, "too_close_to_tell": 2}, "on_each_pair's_order": {"agree": 14, "disagree": 0, "too_close_to_tell": 1}, "mean_difference": -0.0567, "mean_absolute_difference_as_percent_of_the_mean_size": 23.5, "mean_absolute_difference_in_changes_between_members_as_percent_of_their_mean_size": 20.8}}}, {"quantity": "the barrier at the bond with the lowest top, in eV", "methods_and_checks": ["Plane-wave PAW DFT in VASP 6.6.1, at Γ, in periodic amorphous cells with no surface, which a learned potential quenched or annealed and DFT relaxed. The learned potential PET-MAD searched the bonds, and r²SCAN+rVV10 repeated a few. The other methods are single points at its structures. A molecule H–Y splits across a bond M–X, to give M–Y and X–H. It reacts, with no second one to help it, and energies have no zero-point term. A top is a path's highest saddle, and its barrier counts from the lowest minimum found before it, inside the film. A lowest value is among the few bonds that DFT repeated, and a typical one is a mean over about three near the potential's median. Energies over the free gas include the strain of making room in a cell of fixed volume, which a surface would spare, and which can outweigh the bonds' own energies in a dense film or for a large molecule. At a metal, Y usually ends among several cations, of which M is only one and needn't be the nearest, so a film's different bonds can give much the same products. In a silicate X may have no second Si, so that the reaction there cuts no bridge between two Si. These reactions missed our thin check against measurements: the lowest energies of reaction were about 1.1 eV (530%) too low, the measured ones lay between our lowest and typical ones, and one of three orders was wrong. In small molecules all four functionals put such tops about 0.2 eV (15%) under CCSD(T)'s, so their agreement doesn't bound the error. A typical value is also unsure by about 0.2 eV (11 to 27%), from the choice of bonds. In films with a metal, a harder search moved values by up to 0.4 eV (about half their size), and a large molecule's typical ones by far more."], "members": [{"member": "H₂", "r²SCAN+rVV10": 0.61, "r²SCAN": 0.6, "rev-vdW-DF2": 0.73, "PBE0-D3(BJ)": 0.47}, {"member": "NH₃", "r²SCAN+rVV10": 1.07, "r²SCAN": 1.04, "rev-vdW-DF2": 1.24, "PBE0-D3(BJ)": 1.05}, {"member": "H₂O", "note": "Of the 6 bonds studied, the molecule splits at another bond first at 2.", "r²SCAN+rVV10": 0.99, "r²SCAN": 0.98, "rev-vdW-DF2": 1.01, "PBE0-D3(BJ)": 1.11}, {"member": "CH₃OH", "note": "Of the 7 bonds studied, the molecule splits at another bond first at 2. By the potential, the molecule splits at another bond first at 4 of 24 random bonds, so it may have easier ways to react.", "r²SCAN+rVV10": 1.56, "r²SCAN": 1.54, "rev-vdW-DF2": 1.61, "PBE0-D3(BJ)": 1.5}, {"member": "HF", "note": "Of the 6 bonds studied, the molecule splits at another bond first at 3. By the potential, the molecule splits at another bond first at 9 of 24 random bonds, so it may have easier ways to react.", "r²SCAN+rVV10": 0.87, "r²SCAN": 0.88, "rev-vdW-DF2": 0.91, "PBE0-D3(BJ)": 0.96}, {"member": "HBr", "note": "Of the 6 bonds studied, the molecule splits at another bond first at 4.", "r²SCAN+rVV10": 2.14, "r²SCAN": 2.16, "rev-vdW-DF2": 2.15, "PBE0-D3(BJ)": 2.03}], "agreement": {"margin": 0.1, "all methods": {"on_each_member's_sign": {"agree": 6, "disagree": 0}, "on_each_pair's_order": {"agree": 12, "disagree": 0, "too_close_to_tell": 3}}, "r²SCAN against r²SCAN+rVV10": {"on_each_member's_sign": {"agree": 6, "disagree": 0}, "on_each_pair's_order": {"agree": 13, "disagree": 0, "too_close_to_tell": 2}, "mean_difference": -0.00667, "mean_absolute_difference_as_percent_of_the_mean_size": 1.4, "mean_absolute_difference_in_changes_between_members_as_percent_of_their_mean_size": 3.5}, "rev-vdW-DF2 against r²SCAN+rVV10": {"on_each_member's_sign": {"agree": 6, "disagree": 0}, "on_each_pair's_order": {"agree": 13, "disagree": 0, "too_close_to_tell": 2}, "mean_difference": 0.0683, "mean_absolute_difference_as_percent_of_the_mean_size": 5.7, "mean_absolute_difference_in_changes_between_members_as_percent_of_their_mean_size": 11.3}, "PBE0-D3(BJ) against r²SCAN+rVV10": {"on_each_member's_sign": {"agree": 6, "disagree": 0}, "on_each_pair's_order": {"agree": 13, "disagree": 0, "too_close_to_tell": 2}, "mean_difference": -0.02, "mean_absolute_difference_as_percent_of_the_mean_size": 7.5, "mean_absolute_difference_in_changes_between_members_as_percent_of_their_mean_size": 19.8}}}, {"quantity": "the lowest energy of reaction, in eV", "methods_and_checks": ["Plane-wave PAW DFT in VASP 6.6.1, at Γ, in periodic amorphous cells with no surface, which a learned potential quenched or annealed and DFT relaxed. The learned potential PET-MAD searched the bonds, and r²SCAN+rVV10 repeated a few. The other methods are single points at its structures. A molecule H–Y splits across a bond M–X, to give M–Y and X–H. It reacts, with no second one to help it, and energies have no zero-point term. A top is a path's highest saddle, and its barrier counts from the lowest minimum found before it, inside the film. A lowest value is among the few bonds that DFT repeated, and a typical one is a mean over about three near the potential's median. Energies over the free gas include the strain of making room in a cell of fixed volume, which a surface would spare, and which can outweigh the bonds' own energies in a dense film or for a large molecule. At a metal, Y usually ends among several cations, of which M is only one and needn't be the nearest, so a film's different bonds can give much the same products. In a silicate X may have no second Si, so that the reaction there cuts no bridge between two Si. These reactions missed our thin check against measurements: the lowest energies of reaction were about 1.1 eV (530%) too low, the measured ones lay between our lowest and typical ones, and one of three orders was wrong. In small molecules all four functionals put such tops about 0.2 eV (15%) under CCSD(T)'s, so their agreement doesn't bound the error. A typical value is also unsure by about 0.2 eV (11 to 27%), from the choice of bonds. In films with a metal, a harder search moved values by up to 0.4 eV (about half their size), and a large molecule's typical ones by far more."], "members": [{"member": "H₂", "note": "M and X stay bonded.", "r²SCAN+rVV10": -1.26, "r²SCAN": -1.16, "rev-vdW-DF2": -1.32, "PBE0-D3(BJ)": -1.52}, {"member": "NH₃", "r²SCAN+rVV10": -2.08, "r²SCAN": -1.8, "rev-vdW-DF2": -1.83, "PBE0-D3(BJ)": -2.1}, {"member": "H₂O", "r²SCAN+rVV10": -2.55, "r²SCAN": -2.33, "rev-vdW-DF2": -2.27, "PBE0-D3(BJ)": -2.49}, {"member": "CH₃OH", "note": "M and X stay bonded.", "r²SCAN+rVV10": -2.27, "r²SCAN": -1.82, "rev-vdW-DF2": -2.22, "PBE0-D3(BJ)": -2.25}, {"member": "HF", "r²SCAN+rVV10": -2.4, "r²SCAN": -2.24, "rev-vdW-DF2": -2.11, "PBE0-D3(BJ)": -2.26}, {"member": "HBr", "r²SCAN+rVV10": -1.42, "r²SCAN": -1.07, "rev-vdW-DF2": -1.22, "PBE0-D3(BJ)": -1.64}], "agreement": {"margin": 0.1, "all methods": {"on_each_member's_sign": {"agree": 6, "disagree": 0}, "on_each_pair's_order": {"agree": 10, "disagree": 1, "too_close_to_tell": 4}}, "r²SCAN against r²SCAN+rVV10": {"on_each_member's_sign": {"agree": 6, "disagree": 0}, "on_each_pair's_order": {"agree": 12, "disagree": 0, "too_close_to_tell": 3}, "mean_difference": 0.26, "mean_absolute_difference_as_percent_of_the_mean_size": 13.0, "mean_absolute_difference_in_changes_between_members_as_percent_of_their_mean_size": 24.8}, "rev-vdW-DF2 against r²SCAN+rVV10": {"on_each_member's_sign": {"agree": 6, "disagree": 0}, "on_each_pair's_order": {"agree": 12, "disagree": 1, "too_close_to_tell": 2}, "mean_difference": 0.168, "mean_absolute_difference_as_percent_of_the_mean_size": 9.4, "mean_absolute_difference_in_changes_between_members_as_percent_of_their_mean_size": 26.0}, "PBE0-D3(BJ) against r²SCAN+rVV10": {"on_each_member's_sign": {"agree": 6, "disagree": 0}, "on_each_pair's_order": {"agree": 14, "disagree": 0, "too_close_to_tell": 1}, "mean_difference": -0.0467, "mean_absolute_difference_as_percent_of_the_mean_size": 6.0, "mean_absolute_difference_in_changes_between_members_as_percent_of_their_mean_size": 30.1}}}, {"quantity": "a typical top over the free gas, in eV", "methods_and_checks": ["Plane-wave PAW DFT in VASP 6.6.1, at Γ, in periodic amorphous cells with no surface, which a learned potential quenched or annealed and DFT relaxed. The learned potential PET-MAD searched the bonds, and r²SCAN+rVV10 repeated a few. The other methods are single points at its structures. A molecule H–Y splits across a bond M–X, to give M–Y and X–H. It reacts, with no second one to help it, and energies have no zero-point term. A top is a path's highest saddle, and its barrier counts from the lowest minimum found before it, inside the film. A lowest value is among the few bonds that DFT repeated, and a typical one is a mean over about three near the potential's median. Energies over the free gas include the strain of making room in a cell of fixed volume, which a surface would spare, and which can outweigh the bonds' own energies in a dense film or for a large molecule. At a metal, Y usually ends among several cations, of which M is only one and needn't be the nearest, so a film's different bonds can give much the same products. In a silicate X may have no second Si, so that the reaction there cuts no bridge between two Si. These reactions missed our thin check against measurements: the lowest energies of reaction were about 1.1 eV (530%) too low, the measured ones lay between our lowest and typical ones, and one of three orders was wrong. In small molecules all four functionals put such tops about 0.2 eV (15%) under CCSD(T)'s, so their agreement doesn't bound the error. A typical value is also unsure by about 0.2 eV (11 to 27%), from the choice of bonds. In films with a metal, a harder search moved values by up to 0.4 eV (about half their size), and a large molecule's typical ones by far more."], "members": [{"member": "H₂", "note": "It's over 3 bonds.", "r²SCAN+rVV10": 2.03, "r²SCAN": 2.14, "rev-vdW-DF2": 2.04, "PBE0-D3(BJ)": 1.95}, {"member": "NH₃", "note": "It's over 3 bonds.", "r²SCAN+rVV10": 1.79, "r²SCAN": 2.08, "rev-vdW-DF2": 1.81, "PBE0-D3(BJ)": 1.75}, {"member": "H₂O", "note": "It's over 3 bonds. The potential found a path of this reaction's own at only 9 of 24 random bonds. A doubt at one of them: The path's stretches weren't all joined by saddles' own descents, so it may have a further hump.", "r²SCAN+rVV10": 1.12, "r²SCAN": 1.34, "rev-vdW-DF2": 1.19, "PBE0-D3(BJ)": 1.17}, {"member": "CH₃OH", "note": "It's over 3 bonds. The potential found a path of this reaction's own at only 7 of 24 random bonds.", "r²SCAN+rVV10": 1.79, "r²SCAN": 2.26, "rev-vdW-DF2": 1.88, "PBE0-D3(BJ)": 1.75}, {"member": "HF", "note": "Of the 3 typical bonds studied, the molecule splits at another bond first at 2."}, {"member": "HBr", "note": "Of the 3 typical bonds studied, the molecule splits at another bond first at 2."}], "agreement": {"margin": 0.1, "all methods": {"on_each_member's_sign": {"agree": 4, "disagree": 0}, "on_each_pair's_order": {"agree": 3, "disagree": 1, "too_close_to_tell": 2}}, "r²SCAN against r²SCAN+rVV10": {"on_each_member's_sign": {"agree": 4, "disagree": 0}, "on_each_pair's_order": {"agree": 3, "disagree": 1, "too_close_to_tell": 2}, "mean_difference": 0.273, "mean_absolute_difference_as_percent_of_the_mean_size": 16.2, "mean_absolute_difference_in_changes_between_members_as_percent_of_their_mean_size": 42.1}, "rev-vdW-DF2 against r²SCAN+rVV10": {"on_each_member's_sign": {"agree": 4, "disagree": 0}, "on_each_pair's_order": {"agree": 5, "disagree": 0, "too_close_to_tell": 1}, "mean_difference": 0.0475, "mean_absolute_difference_as_percent_of_the_mean_size": 2.8, "mean_absolute_difference_in_changes_between_members_as_percent_of_their_mean_size": 10.6}, "PBE0-D3(BJ) against r²SCAN+rVV10": {"on_each_member's_sign": {"agree": 4, "disagree": 0}, "on_each_pair's_order": {"agree": 5, "disagree": 0, "too_close_to_tell": 1}, "mean_difference": -0.0275, "mean_absolute_difference_as_percent_of_the_mean_size": 3.1, "mean_absolute_difference_in_changes_between_members_as_percent_of_their_mean_size": 14.3}}}, {"quantity": "a typical barrier, in eV", "methods_and_checks": ["Plane-wave PAW DFT in VASP 6.6.1, at Γ, in periodic amorphous cells with no surface, which a learned potential quenched or annealed and DFT relaxed. The learned potential PET-MAD searched the bonds, and r²SCAN+rVV10 repeated a few. The other methods are single points at its structures. A molecule H–Y splits across a bond M–X, to give M–Y and X–H. It reacts, with no second one to help it, and energies have no zero-point term. A top is a path's highest saddle, and its barrier counts from the lowest minimum found before it, inside the film. A lowest value is among the few bonds that DFT repeated, and a typical one is a mean over about three near the potential's median. Energies over the free gas include the strain of making room in a cell of fixed volume, which a surface would spare, and which can outweigh the bonds' own energies in a dense film or for a large molecule. At a metal, Y usually ends among several cations, of which M is only one and needn't be the nearest, so a film's different bonds can give much the same products. In a silicate X may have no second Si, so that the reaction there cuts no bridge between two Si. These reactions missed our thin check against measurements: the lowest energies of reaction were about 1.1 eV (530%) too low, the measured ones lay between our lowest and typical ones, and one of three orders was wrong. In small molecules all four functionals put such tops about 0.2 eV (15%) under CCSD(T)'s, so their agreement doesn't bound the error. A typical value is also unsure by about 0.2 eV (11 to 27%), from the choice of bonds. In films with a metal, a harder search moved values by up to 0.4 eV (about half their size), and a large molecule's typical ones by far more."], "members": [{"member": "H₂", "note": "It's over 3 bonds.", "r²SCAN+rVV10": 2.0, "r²SCAN": 2.0, "rev-vdW-DF2": 2.0, "PBE0-D3(BJ)": 1.98}, {"member": "NH₃", "note": "It's over 3 bonds.", "r²SCAN+rVV10": 2.96, "r²SCAN": 2.96, "rev-vdW-DF2": 2.9, "PBE0-D3(BJ)": 3.04}, {"member": "H₂O", "note": "It's over 3 bonds. The potential found a path of this reaction's own at only 9 of 24 random bonds. A doubt at one of them: The path's stretches weren't all joined by saddles' own descents, so it may have a further hump.", "r²SCAN+rVV10": 1.81, "r²SCAN": 1.81, "rev-vdW-DF2": 1.79, "PBE0-D3(BJ)": 1.84}, {"member": "CH₃OH", "note": "It's over 3 bonds. The potential found a path of this reaction's own at only 7 of 24 random bonds.", "r²SCAN+rVV10": 2.81, "r²SCAN": 2.84, "rev-vdW-DF2": 2.82, "PBE0-D3(BJ)": 2.74}, {"member": "HF", "note": "Of the 3 typical bonds studied, the molecule splits at another bond first at 2."}, {"member": "HBr", "note": "Of the 3 typical bonds studied, the molecule splits at another bond first at 2."}], "agreement": {"margin": 0.1, "all methods": {"on_each_member's_sign": {"agree": 4, "disagree": 0}, "on_each_pair's_order": {"agree": 5, "disagree": 0, "too_close_to_tell": 1}}, "r²SCAN against r²SCAN+rVV10": {"on_each_member's_sign": {"agree": 4, "disagree": 0}, "on_each_pair's_order": {"agree": 6, "disagree": 0}, "mean_difference": 0.0075, "mean_absolute_difference_as_percent_of_the_mean_size": 0.3, "mean_absolute_difference_in_changes_between_members_as_percent_of_their_mean_size": 2.1}, "rev-vdW-DF2 against r²SCAN+rVV10": {"on_each_member's_sign": {"agree": 4, "disagree": 0}, "on_each_pair's_order": {"agree": 5, "disagree": 0, "too_close_to_tell": 1}, "mean_difference": -0.0175, "mean_absolute_difference_as_percent_of_the_mean_size": 0.9, "mean_absolute_difference_in_changes_between_members_as_percent_of_their_mean_size": 5.4}, "PBE0-D3(BJ) against r²SCAN+rVV10": {"on_each_member's_sign": {"agree": 4, "disagree": 0}, "on_each_pair's_order": {"agree": 6, "disagree": 0}, "mean_difference": 0.005, "mean_absolute_difference_as_percent_of_the_mean_size": 2.1, "mean_absolute_difference_in_changes_between_members_as_percent_of_their_mean_size": 11.7}}}, {"quantity": "a typical energy of reaction, in eV", "methods_and_checks": ["Plane-wave PAW DFT in VASP 6.6.1, at Γ, in periodic amorphous cells with no surface, which a learned potential quenched or annealed and DFT relaxed. The learned potential PET-MAD searched the bonds, and r²SCAN+rVV10 repeated a few. The other methods are single points at its structures. A molecule H–Y splits across a bond M–X, to give M–Y and X–H. It reacts, with no second one to help it, and energies have no zero-point term. A top is a path's highest saddle, and its barrier counts from the lowest minimum found before it, inside the film. A lowest value is among the few bonds that DFT repeated, and a typical one is a mean over about three near the potential's median. Energies over the free gas include the strain of making room in a cell of fixed volume, which a surface would spare, and which can outweigh the bonds' own energies in a dense film or for a large molecule. At a metal, Y usually ends among several cations, of which M is only one and needn't be the nearest, so a film's different bonds can give much the same products. In a silicate X may have no second Si, so that the reaction there cuts no bridge between two Si. These reactions missed our thin check against measurements: the lowest energies of reaction were about 1.1 eV (530%) too low, the measured ones lay between our lowest and typical ones, and one of three orders was wrong. In small molecules all four functionals put such tops about 0.2 eV (15%) under CCSD(T)'s, so their agreement doesn't bound the error. A typical value is also unsure by about 0.2 eV (11 to 27%), from the choice of bonds. In films with a metal, a harder search moved values by up to 0.4 eV (about half their size), and a large molecule's typical ones by far more."], "members": [{"member": "H₂", "note": "It's over 3 bonds.", "r²SCAN+rVV10": 0.45, "r²SCAN": 0.54, "rev-vdW-DF2": 0.55, "PBE0-D3(BJ)": 0.38}, {"member": "NH₃", "note": "It's over 3 bonds.", "r²SCAN+rVV10": -0.18, "r²SCAN": 0.1, "rev-vdW-DF2": -0.06, "PBE0-D3(BJ)": -0.22}, {"member": "H₂O", "note": "It's over 3 bonds. The potential found a path of this reaction's own at only 9 of 24 random bonds.", "r²SCAN+rVV10": -0.29, "r²SCAN": -0.09, "rev-vdW-DF2": -0.11, "PBE0-D3(BJ)": -0.26}, {"member": "CH₃OH", "note": "It's over 3 bonds. The potential found a path of this reaction's own at only 7 of 24 random bonds.", "r²SCAN+rVV10": 0.64, "r²SCAN": 1.08, "rev-vdW-DF2": 0.85, "PBE0-D3(BJ)": 0.58}, {"member": "HF", "note": "It's over 3 bonds. The potential found a path of this reaction's own at only 6 of 24 random bonds.", "r²SCAN+rVV10": -0.77, "r²SCAN": -0.61, "rev-vdW-DF2": -0.52, "PBE0-D3(BJ)": -0.7}, {"member": "HBr", "note": "It's over 3 bonds. The potential found a path of this reaction's own at only 2 of 24 random bonds.", "r²SCAN+rVV10": 0.54, "r²SCAN": 0.92, "rev-vdW-DF2": 0.66, "PBE0-D3(BJ)": 0.34}], "agreement": {"margin": 0.1, "all methods": {"on_each_member's_sign": {"agree": 4, "disagree": 0, "too_close_to_tell": 2}, "on_each_pair's_order": {"agree": 12, "disagree": 0, "too_close_to_tell": 3}}, "r²SCAN against r²SCAN+rVV10": {"on_each_member's_sign": {"agree": 4, "disagree": 0, "too_close_to_tell": 2}, "on_each_pair's_order": {"agree": 13, "disagree": 0, "too_close_to_tell": 2}, "mean_difference": 0.258, "mean_absolute_difference_as_percent_of_the_mean_size": 54.0, "mean_absolute_difference_in_changes_between_members_as_percent_of_their_mean_size": 24.5}, "rev-vdW-DF2 against r²SCAN+rVV10": {"on_each_member's_sign": {"agree": 5, "disagree": 0, "too_close_to_tell": 1}, "on_each_pair's_order": {"agree": 12, "disagree": 0, "too_close_to_tell": 3}, "mean_difference": 0.163, "mean_absolute_difference_as_percent_of_the_mean_size": 34.1, "mean_absolute_difference_in_changes_between_members_as_percent_of_their_mean_size": 10.6}, "PBE0-D3(BJ) against r²SCAN+rVV10": {"on_each_member's_sign": {"agree": 6, "disagree": 0}, "on_each_pair's_order": {"agree": 12, "disagree": 0, "too_close_to_tell": 3}, "mean_difference": -0.045, "mean_absolute_difference_as_percent_of_the_mean_size": 16.4, "mean_absolute_difference_in_changes_between_members_as_percent_of_their_mean_size": 16.4}}}]}